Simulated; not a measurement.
{"formula": "TlSrLaCuO5", "space_group": "P4mm", "property": "magnetic ground state among collinear orders", "method": {"name": "r²SCAN", "program": "dft", "known_error": "On insulators without a U in our tests, it told rightly whether a magnet has a net moment or is an antiferromagnet in 124 of 135, missed measured ordered moments by 0.4 μB on average, and gave an order to 9 of 22 that really have none. Its competing phases and elements may have used any of our builds. Put on one zero, their energies agreed within 0.13 meV per atom in nine of ten, but about one magnetic run in fifty ended in another state."}, "notes": ["The moments are spins alone, and a site's is that within a sphere whose radius is about 0.4 of its atom's shortest bond.", "The values with spin–orbit coupling rest on a further run, with no atom moved and the spins started along c. All the others leave it out.", "r²SCAN binds monovalent Cu in oxides too weakly against divalent Cu and the metal, by about 0.1 eV for each Cu atom in our test against measurement. So it makes Cu₂O unstable against CuO and Cu, though the real one is stable."], "caution": "Some of these results are doubtful; see the notes after them.", "structure": {"cell": {"a": 3.777, "c": 8.826}, "sites": [["Tl", "1a", 0, 0, 0], ["Sr", "1b", 0.5, 0.5, 0.2873], ["La", "1b", 0.5, 0.5, 0.6986], ["Cu", "1a", 0, 0, 0.4928], ["O", "1a", 0, 0, 0.2329], ["O", "1a", 0, 0, 0.7651], ["O", "1b", 0.5, 0.5, 0.9835], ["O", "2c", 0.5, 0, 0.5096]], "relaxed_in": "r²SCAN", "starting_structure": "a calculated one from the Materials Project"}, "values": {"magnetic_order": "antiferromagnetic", "kind_of_order_is_decided_in_this_method": true, "net_moment_μB_per_formula_unit": 0.0, "site_moments_μB": {"Cu": [0.49, -0.49]}, "with_spin_orbit": {"sizes_of_spin_moments_μB": {"Cu": 0.49}}, "without_it_on_the_same_k_points": {"sizes_of_spin_moments_μB": {"Cu": 0.49}}, "list_of_orders": [{"order": "the ground state's order (spins opposed in all of the Cu–Cu pairs at 3.77 Å and all at 8.84 Å)", "energy_meV_per_magnetic_atom": -67}, {"order": "spins opposed in all of the Cu–Cu pairs at 3.77 Å and none at 8.84 Å", "energy_meV_per_magnetic_atom": -66}, {"order": "parallel spins (0.2 μB on Cu)", "energy_meV_per_magnetic_atom": 0}]}, "ground_state": {"method": "r²SCAN", "program": "dft", "energy_above_hull_meV_per_atom": 3}, "notes_on_the_results": {"notes": ["By their coarse meshes of k-points, the list's energies can be several meV off.", "Spins are opposed in all of the Cu–Cu pairs at 3.78 Å and in none at 5.34 Å. The spins form alternating (111) layers, 2.6 Å apart. The pairs that O bridges at over 140° are Cu–O–Cu at 3.78 Å (171°), all opposed.", "This is the lowest state found from eight collinear starts. The list's distances and energies, per Cu, are from rougher runs with fewer k-points, on the structure relaxed from parallel spins. With the two compared states relaxed and with the full k-points, this state lies 73 meV per Cu below parallel spins. In the list, the state at 0 is a metal.", "Without a U, the gap in r²SCAN of a compound with moments on an open d shell can be several times too narrow."]}}